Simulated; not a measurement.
{"formula": "Ta2Co3Zn2", "space_group": "R-3m", "property": "relaxed structure and formation energy", "method": {"name": "r²SCAN", "program": "dft", "known_error": "On magnetic metals in our tests, it missed measured formation enthalpies by 0.08 eV per atom and volumes by 2% on average. Its competing phases and elements may have used any of our builds. Put on one zero, their energies agreed within 0.13 meV per atom in nine of ten, but about one magnetic run in fifty ended in another state."}, "notes": ["A learned potential took the relaxation's first steps, and DFT finished it. No distortion of lower symmetry was looked for, except any that an order of spins or orbitals brings, so the crystal may be unstable against one.", "The values with spin–orbit coupling rest on a further run, with no atom moved and the spins started along c. All the others leave it out.", "The hull is built from a list of measured and predicted phases of these elements, in the same method. Most of those were relaxed by a learned potential and then loosely by DFT, which in a few left the potential's cell as it was.", "In our tests the cohesive energies of 22 transition metals missed by 0.4 eV per atom on average, and a compound carries its elements' errors in proportion.", "The states at the Fermi level are averaged over about 0.1 eV.", "A label such as Co1 counts that element's sites, in the structure's order.", "The formation energy is relative to bcc Ta, ferromagnetic fcc Co (lower in r²SCAN than its usual form) and hcp Zn.", "Our list of phases has no other structure of this formula, so none was compared.", "r²SCAN puts the magnetic metals Cr, Fe and Co too low in energy beside many of their compounds, so one that has been made can seem unstable, most of all where that element is among its competing phases. In our tests, the formation energies of CoSb, Co₂P, Zr₂Co, HfCo₂, FeGe, FeSi and Cr₃Si lay about 0.1 to 0.2 eV per atom above measured ones, but those of Pt's alloys with Cr or Fe (CrPt₃, FePt, FePt₃ and Fe₃Pt) lay about as far below.", "r²SCAN can give a metal moments that are too large, or that the real one lacks, and can choose the wrong order."], "structure": {"cell": {"a": 4.214, "c": 19.042}, "sites": [["Ta", "6c", 0, 0, 0.3869], ["Co", "3a", 0, 0, 0], ["Co", "6c", 0, 0, 0.2596], ["Zn", "6c", 0, 0, 0.1325]], "relaxed_in": "r²SCAN", "before_relaxation": {"source": "a calculated one from the Alexandria database", "space_group": "R-3m", "cell": {"a": 4.234, "c": 19.36}, "sites": [["Ta", "6c", 0, 0, 0.3863], ["Co", "3a", 0, 0, 0], ["Co", "6c", 0, 0, 0.2601], ["Zn", "6c", 0, 0, 0.1326]]}}, "values": {"formation_energy_eV_per_atom": -0.084, "energy_above_hull_meV_per_atom": 123, "cohesive_energy_eV_per_atom": 4.8, "band_gap_eV": 0.0, "states_at_fermi_level_per_eV_per_atom": 0.36, "unenhanced_sommerfeld_coefficient_mJ_per_K2_per_mol_of_atoms": 0.84, "density_g_per_cm3": 11.39, "volume_Å3_per_atom": 13.95, "magnetic_order": "antiferromagnetic", "kind_of_order_is_decided_in_this_method": true, "net_moment_μB_per_formula_unit": 0.0, "formation_energy_with_spin_orbit_eV_per_atom": -0.089, "band_gap_with_spin_orbit_eV": 0.0, "states_at_fermi_level_with_spin_orbit_per_eV_per_atom": 0.35, "dimensions_of_bonding": 3, "is_polar": false, "nearest_neighbours_Å": {"Co–Zn": 2.42, "Ta–Co": 2.42}, "neighbours": {"Ta": "7 Co (1 at 2.42, 3 at 2.46 and 3 at 2.64 Å), 3 Zn at 2.86 Å and 3 Ta at 3.18 Å", "Co1": "2 Zn at 2.52 Å, 6 Ta at 2.64 Å and 6 Co at 2.81 Å", "Co2": "4 Zn (1 at 2.42 and 3 at 2.68 Å), 4 Ta (1 at 2.42 and 3 at 2.46 Å) and 3 Co at 2.81 Å", "Zn": "5 Co (1 at 2.42, 1 at 2.52 and 3 at 2.68 Å), 3 Zn at 2.76 Å and 3 Ta at 2.86 Å"}, "lowest_mixture_of_other_formulas": [{"formula": "TaCo2Zn", "space_group": "Fm-3m", "share_of_atoms": 0.762, "formation_energy_eV_per_atom": -0.216, "structure_is_from": "the Materials Project"}, {"formula": "TaZn2", "space_group": "P6_3/mmc", "share_of_atoms": 0.143, "formation_energy_eV_per_atom": -0.16, "structure_is_from": "the Materials Project"}, {"formula": "TaCo", "space_group": "Pm-3m", "share_of_atoms": 0.095, "formation_energy_eV_per_atom": -0.207, "structure_is_from": "the Materials Project"}], "energy_above_that_mixture_meV_per_atom": 123}, "run_times": {"relaxation_and_ground_state": ["The learned potential PET-OMat, first guess at the structure, which DFT may not use (7 atoms): 11 s on 4 vCPUs (AMD EPYC).", "r²SCAN single point, 5 runs (7 atoms): from 8 s (108 k-points, spin-polarised) to 23 s (864 k-points, spin-polarised) on 4 vCPUs (AMD EPYC), summing to 67 s.", "r²SCAN single point, 6 runs (spin-polarised): from 9 s (14 atoms, 256 k-points, light settings) to 46 s (28 atoms, 128 k-points, light settings) on 16 vCPUs (AMD EPYC), summing to 2.2 min.", "r²SCAN relaxation, 2 runs (spin-polarised): 10 s (7 atoms, 392 k-points, 5 steps) and 17 s (14 atoms, 432 k-points, 4 steps) on 16 vCPUs (AMD EPYC).", "r²SCAN single point with band energies (14 atoms, 432 k-points, bands at 144 k-points, spin-polarised): 24 s on 16 vCPUs (AMD EPYC).", "r²SCAN single point with density of states (14 atoms, 98 k-points, 784-point k-mesh for the density of states, spin-polarised): 17 s on 16 vCPUs (AMD EPYC).", "r²SCAN+SOC single point with density of states (14 atoms, 98 k-points, 784-point k-mesh for the density of states): 47 s on 16 vCPUs (AMD EPYC).", "Together these used 72 vCPU-minutes."]}}